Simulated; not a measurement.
{"formula": "KLi3Cu4F12", "space_group": "C2/m", "property": "magnetic ground state among collinear orders", "method": {"name": "r²SCAN+U (U = 3 eV on Cu)", "program": "dft", "known_error": "It can choose the wrong order, or give one to a crystal that really has none, and on three antiferromagnets of divalent Cu in our tests, r²SCAN with a U made the strongest coupling 1.3 to 1.9 times the measured one. Its competing phases and elements may have used any of our builds. Put on one zero, their energies agreed within 0.13 meV per atom in nine of ten, but about one magnetic run in fifty ended in another state."}, "notes": ["The moments are spins alone, and a site's is that within a sphere whose radius is about 0.4 of its atom's shortest bond.", "A label such as Cu1 counts that element's sites, in the structure's order.", "In our tests on five chlorides and bromides, the gap in r²SCAN with a U was up to 1.5 eV too narrow. We have tested no fluoride, whose gap may be several eV too narrow.", "With a U, an order of the d orbitals can distort a crystal far more than it really does."], "caution": "Some of these results are doubtful; see the notes after them.", "structure": {"cell": {"a": 10.715, "b": 7.432, "c": 7.693, "beta": 134.09}, "sites": [["K", "2a", 0, 0, 0], ["Li", "2b", 0, 0.5, 0], ["Li", "2c", 0, 0, 0.5], ["Li", "2d", 0, 0.5, 0.5], ["Cu", "4e", 0.25, 0.25, 0], ["Cu", "4f", 0.25, 0.25, 0.5], ["F", "4i", 0.1719, 0, 0.8632], ["F", "4i", 0.1862, 0, 0.5006], ["F", "8j", 0.0226, 0.3132, 0.8454], ["F", "8j", 0.1836, 0.3188, 0.6626]], "relaxed_in": "r²SCAN+U (U = 3 eV on Cu)", "starting_structure": "a calculated one from the Alexandria database"}, "values": {"magnetic_order": "antiferromagnetic", "kind_of_order_is_decided_in_this_method": true, "net_moment_μB_per_formula_unit": 0.0, "site_moments_μB": {"Cu1": [0.8, -0.8], "Cu2": [0.8, -0.8], "F4": [0.05, -0.05], "F3": [0.05, -0.05]}, "list_of_orders": [{"order": "the ground state's order (spins opposed in all of the Cu1–Cu1 pairs at 3.72 Å, all of the Cu2–Cu2 pairs at 3.72 Å, none of the Cu1–Cu2 pairs at 3.84 Å and none of the Cu1–Cu1 pairs at 5.35 Å)", "energy_meV_per_magnetic_atom": -10.2}, {"order": "spins opposed in all of the Cu1–Cu1 pairs at 3.72 Å, all of the Cu2–Cu2 pairs at 3.72 Å, half of the Cu1–Cu2 pairs at 3.84 Å and all of the Cu1–Cu1 pairs at 5.35 Å", "energy_meV_per_magnetic_atom": -9.5}, {"order": "spins opposed in all of the Cu1–Cu1 pairs at 3.72 Å, all of the Cu2–Cu2 pairs at 3.72 Å, half of the Cu1–Cu2 pairs at 3.84 Å and none of the Cu1–Cu1 pairs at 5.35 Å", "energy_meV_per_magnetic_atom": -9.3}, {"order": "parallel spins", "energy_meV_per_magnetic_atom": 0}]}, "ground_state": {"method": "r²SCAN+U", "program": "dft", "energy_above_hull_meV_per_atom": 31}, "notes_on_the_results": {"notes": ["By their coarse meshes of k-points, the list's energies can be several meV off.", "The crystal's relaxation began in space group Im-3 with 20 atoms in the primitive cell, and didn't keep that symmetry.", "Spins are opposed in all of the Cu1–Cu1 pairs at 3.72 Å and in all of the Cu2–Cu2 pairs at 3.72 Å. The spins form alternating (010) layers, 3.7 Å apart.", "This is the lowest state found from 19 collinear starts. The list's distances and energies, per Cu, are from rougher runs with fewer k-points, on the structure relaxed from parallel spins. With the two compared states relaxed and with the full k-points, this state lies 10.5 meV per Cu below parallel spins. The list leaves out further states, from −8.2 up.", "The electrons with a U may settle in several states, and this is the lowest that a search found in this cell. The orbitals with a U have less symmetry than the starting structure, and the atoms were free to follow. A run that starts from free atoms' orbitals, with high parallel spins, ends instead in a metal. That lies 60 meV per atom above the lowest state that a search of the orbitals finds, with both on a starting guess that a learned potential had relaxed and DFT hadn't."]}}